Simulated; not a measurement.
{"formula": "La2MgPdO6", "space_group": "R-3", "property": "Bader charges", "method": {"name": "r²SCAN, with Bader's analysis of the density", "program": "our DFT code", "known_error": "In our tests on over 100 crystals, our DFT code's and VASP's mean charges of an element differed by 0.01 e in the median, and by about 0.3 e at most, in perchlorates, where our DFT code's match a calculation with all the electrons."}, "notes": ["A Bader charge is not an oxidation state: in a salt it's usually smaller, and in an alloy it also counts how the atoms share the space.", "Our own script averages the atoms' charges, and gives any maximum of the density on a bond between two like atoms of a non-metal or metalloid to those atoms.", "The remaining notes are on the crystal's structure and ground state.", "In our tests on compounds of Rh, Ir, Pd, Pt or Au with oxygen or a halogen, the gap in r²SCAN was typically 30 to 50% narrower than HSE06's, which may itself be too wide."], "values": {"mean_charges_e": {"La": 2.15, "Mg": 1.76, "Pd": 1.48, "O": -1.26}, "mean_basin_volumes_Å3": {"La": 17.7, "Mg": 4.3, "Pd": 10.3, "O": 12.1}}, "structure": {"cell": {"a": 5.637, "c": 13.355}, "sites": [["La", "6c", 0, 0, 0.251], ["Mg", "3a", 0, 0, 0], ["Pd", "3b", 0, 0, 0.5], ["O", "18f", 0.0054, 0.4289, 0.2499]], "relaxed_in": "r²SCAN", "starting_structure": "a calculated one from the Open Quantum Materials Database"}, "ground_state": {"method": "r²SCAN", "program": "our DFT code", "energy_above_hull_meV_per_atom": 7, "magnetic_order": "none"}, "notes_on_the_results": {"notes": ["The remaining notes are on the crystal's structure and ground state.", "The crystal lies 7 meV per atom above another structure of this formula, one from Alexandria in space group P2_1/c."]}, "run_times": {"this_property": ["Our DFT code, r²SCAN single point with Bader charges (10 atoms, 7×7×7 k-mesh): 11 s on 4 vCPUs (AMD EPYC)."]}}